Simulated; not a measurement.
{"formula": "Pd4Ge3Si", "space_group": "Pm", "property": "Bader charges", "method": {"name": "r²SCAN, with Bader's analysis of the density", "program": "our DFT code", "known_error": "In our tests on over 100 crystals, our DFT code's and VASP's mean charges of an element differed by 0.01 e in the median, and by about 0.3 e at most, in perchlorates, where our DFT code's match a calculation with all the electrons."}, "notes": ["Sites are numbered by element in the order of the structure's list, and are given only where an element's atoms differ by 0.05 e or more.", "A Bader charge is not an oxidation state: in a salt it's usually smaller, and in an alloy it also counts how the atoms share the space.", "Our own script averages the atoms' charges, and gives any maximum of the density on a bond between two like atoms of a non-metal or metalloid to those atoms.", "Electrons between the atoms, as in an electride, count as an atom's unless the density has a maximum there."], "values": {"mean_charges_e": {"Pd": -0.43, "Ge": 0.35, "Si": 0.64}, "charges_of_unlike_sites_e": {"Pd1": -0.48, "Pd2": -0.4, "Pd3": -0.41, "Pd4": -0.42, "Ge1": 0.37, "Ge2": 0.38, "Ge3": 0.31}, "mean_basin_volumes_Å3": {"Pd": 17.0, "Ge": 15.1, "Si": 13.2}}, "structure": {"cell": {"a": 5.725, "b": 3.536, "c": 6.244, "beta": 90.06}, "sites": [["Pd", "1a", 0, 0, 0], ["Pd", "1a", 0.4842, 0, 0.1139], ["Pd", "1b", 0.0018, 0.5, 0.6057], ["Pd", "1b", 0.4942, 0.5, 0.4849], ["Ge", "1a", 0.3143, 0, 0.7228], ["Ge", "1a", 0.8132, 0, 0.3759], ["Ge", "1b", 0.6813, 0.5, 0.8787], ["Si", "1b", 0.1816, 0.5, 0.2245]], "relaxed_in": "r²SCAN", "starting_structure": "a calculated one from the Open Quantum Materials Database"}, "ground_state": {"method": "r²SCAN", "program": "our DFT code", "energy_above_hull_meV_per_atom": 30, "magnetic_order": "none"}, "run_times": {"this_property": ["Our DFT code, r²SCAN single point with Bader charges (8 atoms, 672 k-points): 20 s on 16 vCPUs (AMD EPYC)."]}}